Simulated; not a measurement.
{"formula": "Cu4Au4Ge", "space_group": "I4/mmm", "property": "electric field gradients and quadrupole couplings", "method": {"name": "r²SCAN", "program": "dft", "known_error": "These runs use's own PAW data, which differ from the ground state's."}, "notes": ["The gradients are for atoms at rest. Vzz is the tensor's principal value of largest size. A coupling is the size of eQVzz/h, for the isotope's tabulated quadrupole moment Q (Stone, IAEA, INDC(NDS)-0833, 2021).", "Spin–orbit coupling is left out, which can move the gradients at and beside Au. In our tests it moved some heavy elements' by next to nothing, and Bi's in Bi₂Se₃ by over half."], "caution": "Some of these results are doubtful; see the notes after them.", "structure": {"cell": {"a": 8.514, "c": 3.72}, "sites": [["Cu", "8i", 0.3519, 0, 0], ["Au", "8h", 0.3326, 0.3326, 0], ["Ge", "2a", 0, 0, 0]], "relaxed_in": "r²SCAN", "starting_structure": "a calculated one from the Alexandria database"}, "values": {"sites": {"Cu": {"Vzz_1e21_V_per_m2": 0.47, "asymmetry": 0.55, "isotope": "63Cu", "quadrupole_coupling_size_MHz": 2.48, "highest_NQR_line_MHz": 1.3}, "Au": {"Vzz_1e21_V_per_m2": 5.66, "asymmetry": 0.06, "Vzz_axis": "along c", "isotope": "197Au", "quadrupole_coupling_size_MHz": 74.8, "highest_NQR_line_MHz": 37.4}, "Ge": {"Vzz_1e21_V_per_m2": 0.11, "asymmetry": 0.0, "isotope": "73Ge", "quadrupole_coupling_size_MHz": 0.506, "highest_NQR_line_MHz": 0.084}}}, "ground_state": {"method": "r²SCAN", "program": "dft", "energy_above_hull_meV_per_atom": 110, "magnetic_order": "none"}, "notes_on_the_results": {"notes": ["By Löwdin's projections in the DFT code, Au's d orbitals hold 9.70 electrons, and dxy + dx²−y² − (dxz + dyz)/2 − dz² is +0.02, with z along the axis of Vzz. These counts move charge from anions to cations, so they compare only between sites with like neighbours, and to about 0.03 electron. A positive imbalance makes Vzz more positive, but uneven p orbitals, which aren't counted, often outweigh it.", "The gradient at Au is less sure than the known error says. Those of linear gold(I) were 11 to 38% too small, and those of square-planar gold(III) up to 1.9 mm/s off, most of all where the measured one is near zero.", "At Cu and Ge, a coarser mesh of k-points may change the gradient by up to a quarter, or by 0.04 × 10²¹ V/m² where it is small."]}, "run_times": {"this_property": ["r²SCAN single point with electric field gradients (9 atoms, 3,000 k-points): 47 s on 4 vCPUs (Intel Xeon).", "r²SCAN single point with electric field gradients on a coarser k-mesh as a check (9 atoms, 1,440 k-points): 53 s on 4 vCPUs (Intel Xeon).", "r²SCAN single point (9 atoms, 648 k-points): 24 s on 4 vCPUs (AMD EPYC).", "Together these used 8.3 vCPU-minutes."]}}